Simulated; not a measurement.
{"formula": "Cs7Co4Se8", "space_group": "C2/c", "property": "magnetic ground state among collinear orders", "method": {"name": "r²SCAN+rVV10", "program": "dft", "known_error": "On insulators without a U in our tests, it told rightly whether a magnet has a net moment or is an antiferromagnet in 124 of 135, missed measured ordered moments by 0.4 μB on average, and gave an order to 9 of 22 that really have none. Its competing phases and elements may have used any of our builds. Put on one zero, their energies agreed within 0.13 meV per atom in nine of ten, but about one magnetic run in fifty ended in another state."}, "notes": ["The moments are spins alone, and a site's is that within a sphere whose radius is about 0.4 of its atom's shortest bond.", "A label such as Co1 counts that element's sites, in the structure's order.", "r²SCAN's large moments can open a gap in a chalcogenide or pnictide of Fe, Co or Ni that is really a metal, as FeSe is, though a real gap may also be over twice as wide."], "caution": "Some of these results are doubtful; see the notes after them.", "values": {"magnetic_order": "antiferromagnetic", "kind_of_order_is_decided_in_this_method": true, "net_moment_μB_per_formula_unit": 0.0, "site_moments_μB": {"Co1": [2.4, -2.4], "Co2": [2.4, -2.4], "Se1": [0.23, -0.23], "Se2": [0.23, -0.23], "Se3": [0.14, -0.14], "Se4": [0.14, -0.14]}, "list_of_orders": [{"order": "spins opposed in none of the Co1–Co2 pairs at 2.59 Å, none at 7.15 Å, none of the Co2–Co2 pairs at 7.25 Å and all at 7.39 Å", "energy_meV_per_magnetic_atom": -4.2}, {"order": "the ground state's order (spins opposed in none of the Co1–Co2 pairs at 2.59 Å, none at 7.15 Å, all of the Co2–Co2 pairs at 7.25 Å and all at 7.39 Å)", "energy_meV_per_magnetic_atom": -4.0}, {"order": "spins opposed in none of the Co1–Co2 pairs at 2.59 Å, all at 7.15 Å, none of the Co2–Co2 pairs at 7.25 Å and half at 7.39 Å", "energy_meV_per_magnetic_atom": -3.6}, {"order": "parallel spins", "energy_meV_per_magnetic_atom": 0}, {"order": "spins opposed in all of the Co1–Co2 pairs at 2.59 Å, all at 7.15 Å, all of the Co2–Co2 pairs at 7.25 Å and all at 7.39 Å", "energy_meV_per_magnetic_atom": 64}]}, "structure": {"cell": {"a": 19.342, "b": 8.747, "c": 17.042, "beta": 117.47}, "sites": [["Cs", "4e", 0, 0.2315, 0.25], ["Cs", "8f", 0.0023, 0.2507, 0.4852], ["Cs", "8f", 0.237, 0.2363, 0.1111], ["Cs", "8f", 0.2406, 0.2456, 0.3616], ["Co", "8f", 0.0584, 0.1631, 0.7259], ["Co", "8f", 0.0596, 0.3726, 0.8335], ["Se", "8f", 0.0776, 0.4318, 0.7033], ["Se", "8f", 0.0798, 0.1036, 0.8759], ["Se", "8f", 0.1343, 0.0093, 0.6851], ["Se", "8f", 0.1403, 0.4743, 0.4513]], "relaxed_in": "r²SCAN+rVV10", "starting_structure": "a calculated one from the Materials Cloud three-dimensional crystals database, as copied in the data set Massive Atomic Diversity"}, "ground_state": {"method": "r²SCAN+rVV10", "program": "dft", "energy_above_hull_meV_per_atom": 0}, "notes_on_the_results": {"notes": ["By their coarse meshes of k-points, the list's energies can be several meV off.", "Spins are parallel out to 7.21 Å, and opposed in all of the Co2–Co2 pairs at 7.25 Å and in all at 7.39 Å. The spins form alternating (112) layers, 1.0 to 1.6 Å apart.", "This is the lowest state found from 44 collinear starts. The list's distances and energies, per Co, are from rougher runs with fewer k-points, on the structure relaxed from parallel spins. With the full k-points, and relaxed only where that promised a gain, this state lies 4.0 meV per Co below parallel spins. Relaxing this order promised next to no gain, so its structure is the one to which the parallel start relaxed. The order that is lowest in the list has no final run to set against this one, so the pattern of the opposed spins is in doubt. The list leaves out further states, from −3.4 up. In the list, the state at +64 is a metal."]}}